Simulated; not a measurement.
{"formula": "YCuHfS4", "space_group": "Imma", "property": "orbital make-up of the electronic states", "method": {"name": "r²SCAN, with Löwdin's projections of the states", "program": "our DFT code", "known_error": "In our tests on 61 crystals, our DFT code and VASP agreed within 0.05 eV on a centre and 1 point on a share nine times in ten, but another choice of orbitals often changes a share by 10 to 60% of itself, and typically moves a centre by 0.1 eV, or by 0.3 for an early metal's d and 0.7 for a metal's p."}, "notes": ["Our DFT code projects the states on free atoms' orbitals, made orthogonal by Löwdin's method, and our own script averages over energy, so counts and shares are approximate.", "A shell's centre is the mean energy of the middle 80% of its filled states, over all its element's atoms, and its marks are the means around their 10% and 90% points. Its count includes its share of the bonds, so a formally empty shell has one too.", "The shares of the highest filled and the lowest empty state are means over any states that are degenerate with them. Those within 0.3 eV can differ, since a flatter band nearby can outweigh that state.", "The rest of the states lies in shells that aren't named, such as most elements' outer s, or in no orbital, as between the atoms. Most metals' empty p shells aren't projected on, so their neighbours' counts and shares take in part of that weight.", "The d shell of Y is wide enough to take in part of the neighbours' states, so its weight in the filled states can be too high.", "These states are calculated without spin–orbit coupling, which would split Hf 5d.", "The remaining notes are on the crystal's structure and ground state.", "r²SCAN puts Cu's and Ag's filled d levels too high, so such a compound's gap is typically 0.6 to 1.1 eV too narrow, and can close."], "values": {"filled_shells": {"Y 4d": {"electrons_per_atom": 1.8, "centre_eV": null, "lower_mark_eV": null, "upper_mark_eV": -1.2}, "Cu 3d": {"electrons_per_atom": 9.7, "centre_eV": -1.4, "lower_mark_eV": -3.4, "upper_mark_eV": -0.6}, "Hf 5d": {"electrons_per_atom": 2.6, "centre_eV": null, "lower_mark_eV": null, "upper_mark_eV": -1.4}, "S 3p": {"electrons_per_atom": 4.7, "centre_eV": -3.25, "lower_mark_eV": -4.9, "upper_mark_eV": -1.3}}, "shares_within_0.3_eV_of_the_valence_band_top_percent": {"S 3p": 47, "Cu 3d": 46, "Hf 5d": 2, "Y 4d": 1, "the rest": 3}, "shares_within_0.3_eV_of_the_conduction_band_bottom_percent": {"Hf 5d": 45, "Y 4d": 15, "S 3p": 13, "Cu 3d": 6, "the rest": 22}, "shares_of_the_highest_filled_state_percent": {"S 3p": 54, "Cu 3d": 43, "the rest": 3}, "shares_of_the_lowest_empty_state_percent": {"Hf 5d": 46, "Y 4d": 18, "S 3p": 8, "Cu 3d": 3, "the rest": 26}}, "structure": {"cell": {"a": 7.431, "b": 7.594, "c": 10.681}, "sites": [["Y", "4a", 0, 0, 0], ["Cu", "4e", 0, 0.25, 0.6212], ["Hf", "4c", 0.25, 0.25, 0.25], ["S", "8h", 0, 0.0138, 0.2552], ["S", "8i", 0.244, 0.25, 0.4873]], "relaxed_in": "r²SCAN", "starting_structure": "a calculated one from the Alexandria database"}, "ground_state": {"method": "r²SCAN", "program": "our DFT code", "energy_above_hull_meV_per_atom": 10, "magnetic_order": "none"}, "notes_on_the_results": {"notes": ["Part of Y 4d lies far down, among the s bands, which pull its lower mark down to −12.8 eV, and can pull its centre too, which comes out at −4.24 eV, so neither is given as a value.", "Part of Hf 5d lies far down, among the s bands, which pull its lower mark down to −11.7 eV, and can pull its centre too, which comes out at −4.29 eV, so neither is given as a value.", "Energies are from the valence-band top, and states are counted down to −12 eV, or −17 for Y 4d, Hf 5d and S 3p. A shell may have gaps between its marks, so its centre is a mean and needn't be a level. Weight in a distant band can pull a mark far out, and the centre too."]}, "run_times": {"this_property": ["Our DFT code, r²SCAN single point with density of states (14 atoms, 6×6×6 k-mesh, 11×11×11 k-mesh for the density of states): 45 s on 16 vCPUs (AMD EPYC)."]}}